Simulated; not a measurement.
{"formula": "Sr2Ni4GeP3", "space_group": "P-4m2", "property": "Bader charges", "method": {"name": "r²SCAN, with Bader's analysis of the density", "program": "our DFT code", "known_error": "In our tests on over 100 crystals, our DFT code's and VASP's mean charges of an element differed by 0.01 e in the median, and by about 0.3 e at most, in perchlorates, where our DFT code's match a calculation with all the electrons."}, "notes": ["Sites are numbered by element in the order of the structure's list, and are given only where an element's atoms differ by 0.05 e or more.", "A Bader charge is not an oxidation state: in a salt it's usually smaller, and in an alloy it also counts how the atoms share the space.", "Our own script averages the atoms' charges, and gives any maximum of the density on a bond between two like atoms of a non-metal or metalloid to those atoms.", "Electrons between the atoms, as in an electride, count as an atom's unless the density has a maximum there."], "structure": {"cell": {"a": 4.061, "c": 9.545}, "sites": [["Sr", "2g", 0, 0.5, 0.2467], ["Ni", "1a", 0, 0, 0], ["Ni", "1b", 0.5, 0.5, 0], ["Ni", "2g", 0, 0.5, 0.6243], ["Ge", "1c", 0.5, 0.5, 0.5], ["P", "1d", 0, 0, 0.5], ["P", "2g", 0, 0.5, 0.8773]], "relaxed_in": "r²SCAN", "starting_structure": "a calculated one from the Alexandria database"}, "values": {"mean_charges_e": {"Sr": 1.35, "Ni": -0.07, "Ge": -0.02, "P": -0.8}, "charges_of_unlike_sites_e": {"Ni1": 0.07, "Ni2": 0.07, "Ni3": -0.21, "P1": -0.65, "P2": -0.87}, "mean_basin_volumes_Å3": {"Sr": 16.1, "Ni": 13.1, "Ge": 16.4, "P": 18.8}}, "ground_state": {"method": "r²SCAN", "program": "our DFT code", "energy_above_hull_meV_per_atom": 82, "magnetic_order": "none"}, "run_times": {"this_property": ["Our DFT code, r²SCAN single point with Bader charges (10 atoms, 576 k-points): 78 s on 4 vCPUs (Intel Xeon)."]}}